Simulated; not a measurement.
{"formula": "C16H20Mo6N6NiO22", "space_group": "P-1", "property": "band gap", "method": {"name": "HSE06, without phonons or spin–orbit coupling", "program": "dft", "known_error": "In our tests on 44 magnetic insulators of 3d metals, HSE06 missed the measured gap, mostly an edge of absorption, by 0.7 eV on average, and was usually too wide."}, "notes": ["Excitations within a partly filled d shell can absorb light far below this gap.", "Coordinates of k are in the reciprocal axes of the conventional cell.", "The remaining notes are on the crystal's structure and ground state.", "r²SCAN+rVV10 can choose the wrong magnetic order, or give one to a crystal that really has none."], "caution": "The crystal's structure or ground state is in some doubt; see the notes after the results.", "structure": {"cell": {"a": 7.587, "b": 9.98, "c": 10.131, "alpha": 106.48, "beta": 92.34, "gamma": 99.36}, "sites": [["Ni", "1a", 0, 0, 0], ["Mo", "2i", -0.0041, 0.0952, 0.3793], ["Mo", "2i", 0.3049, 0.1949, 0.6426], ["Mo", "2i", 0.5059, 0.9257, 0.6427], ["C", "2i", 0.1597, 0.725, 0.8866], ["C", "2i", 0.1673, 0.6089, 0.3016], ["C", "2i", 0.1832, 0.6451, 0.0681], ["C", "2i", 0.2189, 0.6181, 0.9302], ["C", "2i", 0.2143, 0.5388, 0.3927], ["C", "2i", 0.2225, 0.5723, 0.1677], ["C", "2i", 0.3217, 0.4628, 0.1305], ["C", "2i", 0.368, 0.3984, 0.2266], ["O", "2i", -0.0013, 0.7279, 0.5901], ["O", "2i", 0.0077, 0.0325, 0.2014], ["O", "2i", 0.047, 0.1256, 0.5974], ["O", "2i", 0.2541, 0.9598, 0.6194], ["O", "2i", 0.2578, 0.088, 0.4086], ["O", "2i", 0.2603, 0.1055, 0.0199], ["O", "2i", 0.3181, 0.2372, 0.8203], ["O", "2i", 0.3338, 0.3545, 0.6057], ["O", "2i", 0.4251, 0.7515, 0.6283], ["O", "2i", 0.451, 0.9935, 0.1829], ["O", "2i", 0.4805, 0.8732, 0.4055], ["N", "2i", 0.0912, 0.8121, 0.9895], ["N", "2i", 0.1049, 0.7616, 0.0979], ["N", "2i", 0.3147, 0.438, 0.3542], ["H", "2i", 0.0662, 0.816, 0.1896], ["H", "2i", 0.0893, 0.6918, 0.3369], ["H", "2i", 0.1622, 0.742, 0.7863], ["H", "2i", 0.1757, 0.5616, 0.4968], ["H", "2i", 0.2762, 0.5314, 0.8689], ["H", "2i", 0.2999, 0.1364, 0.9407], ["H", "2i", 0.3471, 0.0547, 0.0483], ["H", "2i", 0.3485, 0.3896, 0.4261], ["H", "2i", 0.3625, 0.4263, 0.0272], ["H", "2i", 0.4475, 0.3158, 0.2063]], "relaxed_in": "r²SCAN+rVV10", "starting_structure": "a measured one from the Crystallography Open Database"}, "values": {"band_gap_eV": 3.38, "gap_type": "direct", "valence_top_at": "zone-boundary point k = (0.5, −0.5, 0.5)", "conduction_bottom_at": "zone-boundary point k = (0.5, −0.5, 0.5)", "least_direct_gap_eV": 3.38}, "ground_state": {"method": "r²SCAN+rVV10", "program": "dft", "energy_above_hull_meV_per_atom": 152, "band_gap_eV": 2.27, "magnetic_order": "ferromagnetic", "kind_of_order_is_decided_in_this_method": false}, "notes_on_the_results": {"notes": ["Both edges belong to the minority spin.", "The remaining notes are on the crystal's structure and ground state.", "The magnetic order is undecided, since the lowest states are too close to rank with confidence. The spins lie 7.6 Å or more apart and hardly couple, so they would be paramagnetic at all but the lowest temperatures."]}, "run_times": {"this_property": ["HSE06 single point with band energies (71 atoms, 12 k-points, bands at 7 k-points, spin-polarised): 1.7 min on 32 vCPUs (AMD EPYC)."]}}